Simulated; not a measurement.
{"formula": "Na3SbS3", "space_group": "P2_13", "property": "large polarons", "method": {"name": "r²SCAN, by Fröhlich's model and Feynman's solution of it, from the band masses, the Born charges and the vibrations at Γ", "program": "dft", "known_error": "In our tests on six simple semiconductors and halides, the electrons' coupling lay within 20% of the value that follows from measurements in five (listed by Devreese, arXiv:cond-mat/0004497) and was half of it in CuCl (whose measured phonon we took from memory), and holes, edges of d or f bands and compounds of Pb, Bi or Po weren't tested."}, "notes": ["Spin–orbit coupling is left out. Where an edge is made of the levels of Sb, other than s levels, it can change that carrier's mass severalfold, and the other values change with the mass.", "Masses are in electron masses, at the polar phonons' energy from each band edge, and α is the Fröhlich coupling. The model leaves out short-range forces, which can trap a carrier whatever its α.", "Here k is in the reciprocal vectors of the cell that is given.", "The remaining notes are on the crystal's structure and ground state.", "A real form can lie above another if it is made at high pressure or temperature. DFT can also misrank two forms, as r²SCAN puts rutile above anatase, and hcp Co above bcc.", "The gap in r²SCAN is typically 20 to 30% too narrow, by our tests."], "structure": {"cell": {"a": 8.661}, "sites": [["Na", "4a", 0.0603, 0.0603, 0.0603], ["Na", "4a", 0.5691, 0.5691, 0.5691], ["Na", "4a", 0.8261, 0.8261, 0.8261], ["Sb", "4a", 0.2843, 0.2843, 0.2843], ["S", "12b", 0.0146, 0.2496, 0.3574]], "relaxed_in": "r²SCAN", "starting_structure": "a calculated one from the Materials Project"}, "values": {"electron_frohlich_coupling": 3.52, "electron_polaron_binding_meV": 106, "electron_polaron_mass_m_e": 3.9, "hole_frohlich_coupling": null, "hole_polaron_binding_meV": null, "hole_polaron_mass_m_e": null, "mean_longitudinal_polar_phonon_meV": 29}, "ground_state": {"method": "r²SCAN", "program": "dft", "energy_above_hull_meV_per_atom": 8, "magnetic_order": "none"}, "notes_on_the_results": {"notes": ["ε∞ is 4.57 and ε₀ is 11.7, and 1/ε∞ − 1/ε₀, as a mean over directions, is 0.133. The longitudinal polar modes that screen most lie between 15 and 44 meV.", "Electrons, at R: the conductivity mass is 1.5, and α uses ⟨√m⟩² = 1.4, over 4 bands. Summed over the polar modes, α is 3.52, and with a mean phonon of 29 meV the length √(ħ/2mω) is 9.8 Å. The polaron is bound by 106 meV, and its mass is 3.9. With the band's anisotropy, the coupling is taken to add to the polaron's mass as α = 4.11 would in a round band. The bands' mixing, which is left out, would make the polaron heavier. By direction and band, the masses run from about 0.39 to 6.8 or more, so one mass stands for them only roughly.", "Holes, at a point near k = (0.4, 0, 0.2): their bands are flat in some direction, so they have no mass, and the model doesn't apply.", "The remaining notes are on the crystal's structure and ground state.", "The crystal lies 8 meV per atom above another structure of this formula, one built by analogy with a form of Na₃SbO₃, in space group I-43m."]}, "run_times": {"this_property": ["r²SCAN DFPT Γ-point phonons, permittivity and Born charges with their ground state (28 atoms, 32 k-points, further k-points of its own for the field's response): 62 s on 16 vCPUs (AMD EPYC).", "r²SCAN single point with band energies, 2 runs (28 atoms, 3×3×3 k-mesh): 51 s (bands at 56 k-points) and 2.0 min (bands at 196 k-points) on 16 vCPUs (Intel Xeon).", "Together these used 62 vCPU-minutes."]}}